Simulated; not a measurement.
{"formula": "In2TaBr8", "space_group": "P-1", "property": "relaxed structure and formation energy", "method": {"name": "r²SCAN+rVV10", "program": "dft", "known_error": "On layered crystals in our tests, it missed measured formation enthalpies by 0.08 eV per atom and volumes by 1.9% on average. Its competing phases and elements may have used any of our builds. Put on one zero, their energies agreed within 0.13 meV per atom in nine of ten, but about one magnetic run in fifty ended in another state."}, "notes": ["The values with spin–orbit coupling rest on a further run, with no atom moved and the spins started along c. All the others leave it out.", "The hull is built from a list of measured and predicted phases of these elements, in the same method. Most of those were relaxed by a learned potential and then loosely by DFT, which in a few left the potential's cell as it was.", "In our tests the cohesive energies of 22 transition metals missed by 0.4 eV per atom on average, and a compound carries its elements' errors in proportion.", "A label such as Br1 counts that element's sites, in the structure's order.", "Our list of phases has no other structure of this formula, so none was compared.", "Its gap is called direct or indirect in the zone of the magnetic cell, which is twice as large as the crystal's primitive cell and folds its bands.", "Without a U, the gap in r²SCAN+rVV10 of a compound with moments on an open d shell can be several times too narrow.", "The magnetic orders were compared without spin–orbit coupling, which is strong on Ta, and can change which is lowest.", "r²SCAN+rVV10 can choose the wrong magnetic order, or give one to a crystal that really has none."], "caution": "Some of these results are doubtful; see the notes after them.", "values": {"formation_energy_eV_per_atom": -0.924, "energy_above_hull_meV_per_atom": 80, "cohesive_energy_eV_per_atom": 3.24, "band_gap_eV": 0.64, "gap_is_direct": false, "least_direct_gap_eV": 0.71, "density_g_per_cm3": 4.9, "volume_Å3_per_atom": 32.35, "magnetic_order": "antiferromagnetic", "kind_of_order_is_decided_in_this_method": true, "net_moment_μB_per_formula_unit": 0.0, "formation_energy_with_spin_orbit_eV_per_atom": -0.92, "band_gap_with_spin_orbit_eV": 0.62, "dimensions_of_bonding": 2, "is_polar": false, "nearest_neighbours_Å": {"Ta–Br": 2.49, "In–Br": 2.63}, "neighbours": {"In": "4 Br at 2.63 to 2.86 Å and 1 In at 2.87 Å [InBr₄, all to one side, with angles of 78 to 159°]", "Ta": "6 Br (2 at 2.49, 2 at 2.56 and 2 at 2.60 Å) [TaBr₆ octahedron, angles 86 to 94°]", "Br1": "1 Ta at 2.56 Å and 1 In at 2.86 Å (Ta–Br–In 97°)", "Br2": "1 Ta at 2.60 Å and 1 In at 2.73 Å (Ta–Br–In 99°)", "Br3": "1 Ta at 2.49 Å", "Br4": "2 In at 2.63 and 2.85 Å (94° apart)"}, "lowest_mixture_of_other_formulas": [{"formula": "InBr3", "space_group": "C2/m", "share_of_atoms": 0.667, "formation_energy_eV_per_atom": -1.007, "structure_is_from": "the Materials Project"}, {"formula": "Ta3Br7", "space_group": "Cmce", "share_of_atoms": 0.227, "formation_energy_eV_per_atom": -1.021, "structure_is_from": "the Materials Project"}, {"formula": "In2Ta3Br9", "space_group": "C2/m", "share_of_atoms": 0.106, "formation_energy_eV_per_atom": -0.949, "structure_is_by_analogy": true}], "energy_above_that_mixture_meV_per_atom": 80}, "structure": {"cell": {"a": 5.946, "b": 7.684, "c": 8.353, "alpha": 102.84, "beta": 106.97, "gamma": 86.89}, "sites": [["In", "2i", 0.1661, 0.4102, 0.416], ["Ta", "1a", 0, 0, 0], ["Br", "2i", 0.2043, 0.7164, 0.8897], ["Br", "2i", 0.3321, 0.0885, 0.2862], ["Br", "2i", 0.1898, 0.1763, 0.8577], ["Br", "2i", 0.4218, 0.5985, 0.306]], "relaxed_in": "r²SCAN+rVV10", "before_relaxation": {"source": "a calculated one from the Alexandria database", "space_group": "P-1", "cell": {"a": 6.452, "b": 8.424, "c": 8.573, "alpha": 107.25, "beta": 102.33, "gamma": 91.25}, "sites": [["In", "2i", 0.1787, 0.4179, 0.422], ["Ta", "1a", 0, 0, 0], ["Br", "2i", 0.1268, 0.7074, 0.9166], ["Br", "2i", 0.2528, 0.0798, 0.2966], ["Br", "2i", 0.2785, 0.1089, 0.8878], ["Br", "2i", 0.4637, 0.5674, 0.3072]]}}, "notes_on_the_results": {"notes": ["DFT reaches this structure both by itself and after a learned potential has taken the relaxation's first steps. No distortion of lower symmetry was looked for, except any that an order of spins or orbitals brings, so the crystal may be unstable against one.", "The crystal's relaxation moved far from the starting structure.", "Through its 4 Br, In shares edges with 1 In and 1 Ta. Through its 6 Br, Ta shares edges with 2 In.", "The strongest bonds, judged by their lengths, form layers, and the shortest contact between those is Br–Br at 3.64 Å.", "The formation energy is relative to fcc In, bcc Ta and solid Br₂."]}, "run_times": {"relaxation_and_ground_state": ["The learned potential PET-MAD, first guess at the structure, which DFT may not use (11 atoms): 11 s on 4 vCPUs (AMD EPYC).", "r²SCAN+rVV10 single point, 53 runs: from 4 s (11 atoms, 72 k-points, light settings) to 41 s (11 atoms, 128 k-points, spin-polarised) on 16 vCPUs, summing to 12 min.", "r²SCAN+rVV10 single point (11 atoms, 36 k-points, light settings): 10 s on 4 vCPUs (Intel Xeon).", "r²SCAN+rVV10 relaxation, 23 runs: from 9 s (11 atoms, 45 k-points, 5 steps) to 77 s (22 atoms, 36 k-points, spin-polarised, 9 steps) on 16 vCPUs, summing to 14 min.", "r²SCAN+rVV10 single point with band energies, 4 runs (22 atoms, spin-polarised): from 25 s (24 k-points, bands at 14 k-points) to 88 s (72 k-points, bands at 126 k-points) on 16 vCPUs (Intel Xeon), summing to 3.4 min.", "r²SCAN+rVV10+SOC single point with band energies (22 atoms, 24 k-points, bands at 14 k-points): 74 s on 16 vCPUs (Intel Xeon).", "Together these used 8.3 vCPU-hours."]}}